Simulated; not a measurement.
{"formula": "Si2CN4", "space_group": "Aea2", "property": "a dopant's or impurity's charge states, levels and formation energy", "of": {"defect": "interstitial W"}, "series": ["Guests between the atoms in Si2CN4 (Aea2)", "W between the atoms in different crystals"], "results": {"r²SCAN": {"method": {"name": "r²SCAN supercell at one k-point, searched from several starting structures in PBEsol, with more supplied afterwards, corrected for its size, and set against HSE06's band edges, with the energies of the states that are stable or nearly so from a larger supercell of 168 atoms", "program": "VASP 6.6.1 for the supercells and the alignment of the band edges, and our DFT code for the host's permittivities, gap in HSE06 and competing phases, with our own scripts for the search, the relaxations and the size correction", "known_error": "As it's run here, against 10 measured levels of interstitials (all in Si or Ge), this method was 0.08 eV off on average, or 7% of the gap (18% at worst), where guessing mid-gap is 27% off. Any that it didn't find in the gap (2) count as at its edge. That passed our mark. As it's run here, against 33 measured levels of 4d and 5d metals on a site (21 in Si or Ge), this method was 0.18 eV off on average, or 14% of the gap (35% at worst), and mostly too high, where guessing mid-gap is 26% off. Any that it didn't find in the gap (5) count as at its edge. That passed our mark. The tests of the method as it's run here weren't blind: the calculation, and our rules for which values count, were refined after results on those cases had been seen, though nothing was fitted to them. Formation energies were checked only for 8 interstitial 3d metals in Si, and were 0.43 eV (16%) from measured ones on average, and mostly too low.", "formation_energies": "They are VASP's, all lowered by 0.01 eV, which is our DFT code's difference from it on single points at a charge of 0, each with its own elements. That is because VASP's PAW files here are lighter. At a charge of +3 the shifted energy still lies about 0.13 eV above our DFT code's."}, "values": {"host_band_gap_in_HSE06_eV": 5.77, "stable_charges": null, "transition_levels": [{"charges": "+3/+2", "above_valence_band_eV": 0.36, "below_conduction_band_eV": 5.41}, {"charges": "+2/+1", "above_valence_band_eV": 1.1, "below_conduction_band_eV": 4.67}, {"charges": "+1/0", "above_valence_band_eV": 1.93, "below_conduction_band_eV": 3.85}, {"charges": "0/-1", "above_valence_band_eV": 4.07, "below_conduction_band_eV": 1.71}, {"charges": "-1/-2", "above_valence_band_eV": null, "below_conduction_band_eV": null}, {"charges": "-2/-3", "above_valence_band_eV": null, "below_conduction_band_eV": null}, {"charges": "-3/-4", "above_valence_band_eV": 5.39, "below_conduction_band_eV": 0.38}], "formation_energy_with_fermi_level_at_valence_band_top_eV": {"+4": 1.96, "+3": 1.54, "+2": 1.9, "+1": 3.0, "0": 4.93, "-1": 8.99, "-2": null, "-3": 17.64, "-4": 23.03}, "formation_energy_with_fermi_level_in_mid_gap_eV": 4.93, "growth_for_these_energies": {"chemical_potentials_from_elements_at_0_K_eV": {"W": -1.76}, "in_equilibrium_with": ["the phases into which the crystal would decompose, in its place", "solid WSi₂N₄ from our own calculations", "solid Si₃N₄ from the Materials Project"]}, "unpaired_electrons": {"+3": 1, "+2": 0, "+1": 1, "0": 0, "-1": 1, "-2": 0, "-3": 1, "-4": 0}, "capture_of_a_carrier": {"charge_before": 1, "captures": "electron", "zero_phonon_line_eV": 3.85, "relaxation_energy_eV": 1.37, "mean_phonon_energy_meV": 59, "huang_rhys_factor": 23.3, "classical_barrier_to_nonradiative_capture_eV": 1.12, "emission_peak_if_radiative_eV": 2.48, "emission_width_at_300_K_eV": 0.74}}, "bader_charges": {"method": "Bader's partition of r²SCAN's density in our DFT code, on VASP's structures and spins, in units of e. They are usually much smaller than formal charges.", "by_the_cell's_charge": {"+3": {"guest": 2.06, "nearest_neighbours": [{"element": "C", "count": 1, "mean_charge": 1.33, "in_the_perfect_crystal": 1.94}, {"element": "N", "count": 5, "mean_charge": -1.77, "in_the_perfect_crystal": -1.93}]}, "+2": {"guest": 1.97, "nearest_neighbours": [{"element": "C", "count": 2, "mean_charge": 1.32, "in_the_perfect_crystal": 1.94}, {"element": "N", "count": 5, "mean_charge": -1.79, "in_the_perfect_crystal": -1.93}]}, "+1": {"guest": 1.9, "nearest_neighbours": [{"element": "C", "count": 2, "mean_charge": 1.14, "in_the_perfect_crystal": 1.94}, {"element": "N", "count": 5, "mean_charge": -1.83, "in_the_perfect_crystal": -1.93}]}, "0": {"guest": 1.96, "nearest_neighbours": [{"element": "C", "count": 3, "mean_charge": 1.16, "in_the_perfect_crystal": 1.94}, {"element": "N", "count": 5, "mean_charge": -1.85, "in_the_perfect_crystal": -1.93}]}, "−1": {"guest": 1.76, "nearest_neighbours": [{"element": "C", "count": 3, "mean_charge": 1.1, "in_the_perfect_crystal": 1.94}, {"element": "N", "count": 5, "mean_charge": -1.9, "in_the_perfect_crystal": -1.93}]}, "−3": {"guest": 2.3, "nearest_neighbours": [{"element": "C", "count": 2, "mean_charge": 0.2, "in_the_perfect_crystal": 1.94}, {"element": "N", "count": 2, "mean_charge": -1.73, "in_the_perfect_crystal": -1.81}]}, "−4": {"guest": 2.25, "nearest_neighbours": [{"element": "C", "count": 2, "mean_charge": 0.12, "in_the_perfect_crystal": 1.94}, {"element": "N", "count": 3, "mean_charge": -1.83, "in_the_perfect_crystal": -1.81}]}}}, "second_code": {"method": "Our DFT code repeated the stable states in r²SCAN as single points on VASP's structures and spins, with its own PAW files and its own energies of the elements. It then searched each for a lower electronic state, with the spin free and the atoms held. The structures, the band edges, any change in a larger supercell and any hydrogen-like estimate are taken from the first calculation, so those aren't checked.", "levels_above_valence_band": {"(+3/+2)": {"VASP_eV": 0.36, "dft_eV": 0.44, "difference_as_percent_of_the_gap": 1.3}, "(+2/+1)": {"VASP_eV": 1.1, "dft_eV": 1.11, "difference_as_percent_of_the_gap": 0.2}, "(+1/0)": {"VASP_eV": 1.93, "dft_eV": 1.97, "difference_as_percent_of_the_gap": 0.7}, "(0/−1)": {"VASP_eV": 4.07, "dft_eV": 4.12, "difference_as_percent_of_the_gap": 0.9}, "(−3/−4)": {"VASP_eV": 5.39, "dft_eV": 5.35, "difference_as_percent_of_the_gap": -0.7}}, "formation_energy_from_the_elements_in_mid_gap": {"VASP_eV": 3.18, "difference_as_percent": -0.5}, "search_by_charge": {"+3": "It found no state more than 0.05 eV lower.", "+2": "It found no state more than 0.05 eV lower.", "+1": "It found no state more than 0.05 eV lower.", "0": "It found no state more than 0.05 eV lower.", "−1": "It found no state more than 0.05 eV lower.", "−3": "It found no state more than 0.05 eV lower.", "−4": "It found no state more than 0.05 eV lower."}}, "g0w0": {"method": "Our DFT code ran G₀W₀ from r²SCAN, without spin–orbit coupling, on the host's own cell, with a k-mesh of 3×3×3, and on the defect's closed shells, with the supercell's 84 sites and one k-point. A closed shell's quasiparticle gives the level with the atoms held, and our own code corrects that for the cell's size, taking its charge as a point. VASP's energy of the relaxation that follows is added where an electron leaves, and subtracted where one arrives. A level that takes several electrons at once is the mean of its steps. These levels weren't converged in the cell's size or checked against measurements, and a d or f level can depend strongly on the functional from which G₀W₀ starts.", "host's_gap_eV": 7.07, "levels": {"(+3/+2)": {"r²SCAN's_level_as_percent_of_HSE06's_gap": 6, "G₀W₀'s_level_above_its_valence_band_eV": 0.78, "as_percent_of_its_gap": 11, "steps": [{"from_charge": 2, "to_charge": 3, "G₀W₀'s_level_with_the_atoms_held_eV": -0.22, "r²SCAN's_relaxation_energy_eV": 1.0}]}, "(+2/+1)": {"r²SCAN's_level_as_percent_of_HSE06's_gap": 19, "G₀W₀'s_level_above_its_valence_band_eV": 1.61, "as_percent_of_its_gap": 23, "steps": [{"from_charge": 2, "to_charge": 1, "G₀W₀'s_level_with_the_atoms_held_eV": 2.58, "r²SCAN's_relaxation_energy_eV": 1.0, "change_in_a_larger_supercell_eV": 0.03}]}, "(+1/0)": {"r²SCAN's_level_as_percent_of_HSE06's_gap": 33, "G₀W₀'s_level_above_its_valence_band_eV": 2.45, "as_percent_of_its_gap": 35, "steps": [{"from_charge": 0, "to_charge": 1, "G₀W₀'s_level_with_the_atoms_held_eV": 1.45, "r²SCAN's_relaxation_energy_eV": 0.98, "change_in_a_larger_supercell_eV": 0.02}]}, "(0/−1)": {"r²SCAN's_level_as_percent_of_HSE06's_gap": 70, "G₀W₀'s_level_above_its_valence_band_eV": 4.57, "as_percent_of_its_gap": 65, "steps": [{"from_charge": 0, "to_charge": -1, "G₀W₀'s_level_with_the_atoms_held_eV": 5.42, "r²SCAN's_relaxation_energy_eV": 0.83, "change_in_a_larger_supercell_eV": -0.01}]}, "(−3/−4)": {"r²SCAN's_level_as_percent_of_HSE06's_gap": 93, "G₀W₀'s_level_above_its_valence_band_eV": 6.04, "as_percent_of_its_gap": 85, "steps": [{"from_charge": -4, "to_charge": -3, "G₀W₀'s_level_with_the_atoms_held_eV": 5.51, "r²SCAN's_relaxation_energy_eV": 0.61, "change_in_a_larger_supercell_eV": -0.08}]}}}}, "HSE06": {"method": {"name": "HSE06 supercell at one k-point, with the atoms relaxed from where r²SCAN left them after a search in PBEsol, and also from where the other hybrid did, and from the structures that were supplied afterwards, and corrected for its size, with r²SCAN's changes of energy in a larger supercell of 168 atoms", "program": "Our DFT code, after the semilocal runs in VASP 6.6.1, with our own scripts for the search, the relaxations and the size correction", "known_error": "As it's run here, against 9 measured levels of interstitials (all in Si or Ge), this method was 0.13 eV off on average, or 12% of the gap (28% at worst), where guessing mid-gap is 26% off. Any that it didn't find in the gap (2) count as at its edge. That missed our pass mark, since it lacked over a fifth of the levels. It gave no value for 1 more. As it's run here, against 33 measured levels of 4d and 5d metals on a site (21 in Si or Ge), this method was 0.12 eV off on average, or 10% of the gap (32% at worst), and mostly too high, where guessing mid-gap is 26% off. Any that it didn't find in the gap (6) count as at its edge. That passed our mark. The tests of the method as it's run here weren't blind: the calculation, and our rules for which values count, were refined after results on those cases had been seen, though nothing was fitted to them."}, "values": {"host_band_gap_eV": 5.78, "stable_charges": null, "transition_levels": [{"charges": "+3/+2", "above_valence_band_eV": 0.38, "below_conduction_band_eV": 5.4}, {"charges": "+2/+1", "above_valence_band_eV": 1.07, "below_conduction_band_eV": 4.72}, {"charges": "+1/0", "above_valence_band_eV": 1.96, "below_conduction_band_eV": 3.82}, {"charges": "0/-1", "above_valence_band_eV": 4.09, "below_conduction_band_eV": 1.69}, {"charges": "-1/-3", "above_valence_band_eV": null, "below_conduction_band_eV": null}, {"charges": "-3/-4", "below_conduction_band_eV": 0.53}], "capture_of_a_carrier": {"charge_before": 1, "captures": "electron", "zero_phonon_line_eV": 3.82, "relaxation_energy_eV": 1.32, "mean_phonon_energy_meV": 63, "huang_rhys_factor": 21.0, "classical_barrier_to_nonradiative_capture_eV": 1.19, "emission_peak_if_radiative_eV": 2.5, "emission_width_at_300_K_eV": 0.74}}}, "DD-RSH-CAM": {"method": {"name": "DD-RSH-CAM supercell at one k-point, with the atoms relaxed from where r²SCAN left them after a search in PBEsol, and also from where the other hybrid did, and from the structures that were supplied afterwards, and corrected for its size, with r²SCAN's changes of energy in a larger supercell of 168 atoms", "program": "Our DFT code, after the semilocal runs in VASP 6.6.1, with our own scripts for the search, the relaxations and the size correction", "known_error": "As it's run here, against 9 measured levels of interstitials (all in Si or Ge), this method was 0.23 eV off on average, or 20% of the gap (54% at worst), and mostly too high, where guessing mid-gap is 26% off. Any that it didn't find in the gap (2) count as at its edge. That missed our pass mark, since it lacked over a fifth of the levels. It gave no value for 1 more. As it's run here, against 31 measured levels of 4d and 5d metals on a site (21 in Si or Ge), this method was 0.17 eV off on average, or 13% of the gap (32% at worst), and mostly too high, where guessing mid-gap is 25% off. Any that it didn't find in the gap (6) count as at its edge. That passed our mark. It gave no value for 2 more. The tests of the method as it's run here weren't blind: the calculation, and our rules for which values count, were refined after results on those cases had been seen, though nothing was fitted to them."}, "values": {"host_band_gap_eV": 7.46, "stable_charges": null, "transition_levels": [{"charges": "+4/+3", "above_valence_band_eV": 0.8, "below_conduction_band_eV": 6.66}, {"charges": "+3/+2", "above_valence_band_eV": 1.3, "below_conduction_band_eV": 6.16}, {"charges": "+2/+1", "above_valence_band_eV": 2.15, "below_conduction_band_eV": 5.31}, {"charges": "+1/0", "above_valence_band_eV": 3.1, "below_conduction_band_eV": 4.36}, {"charges": "0/-1", "above_valence_band_eV": 4.96, "below_conduction_band_eV": 2.49}, {"charges": "-1/-3", "above_valence_band_eV": null, "below_conduction_band_eV": null}, {"charges": "-3/-4", "above_valence_band_eV": 6.31, "below_conduction_band_eV": 1.14}], "capture_of_a_carrier": {"charge_before": 1, "captures": "electron", "zero_phonon_line_eV": 4.36, "relaxation_energy_eV": 1.19, "mean_phonon_energy_meV": 72, "huang_rhys_factor": 16.6, "classical_barrier_to_nonradiative_capture_eV": 2.1, "emission_width_at_300_K_eV": 0.73}}}}, "formation_energy_from_the_elements_in_mid_gap": {"about": "The guest comes from its element at 0 K, and any atom that it replaces returns to its own, so no compound limits their chemical potentials. The Fermi level is in the middle of HSE06's gap, and each method has its own lowest charge there. The elements have r²SCAN's structures and magnetic orders in each method, but for weak moments and moves worth under 0.05 eV, and any change that r²SCAN found in a larger supercell is added in each. Unless it's noted otherwise, the r²SCAN and rev-vdW-DF2 values are VASP's, shifted by our DFT code's difference from it on single points in r²SCAN. The HSE06 value comes from the same code and supercells as its levels, with no dispersion forces. The rev-vdW-DF2 value comes from single points in VASP on r²SCAN's structures and spins, at each charge within 0.5 eV of the lowest in r²SCAN. HSE06's and rev-vdW-DF2's formation energies haven't been checked against measurements.", "r²SCAN": {"program": "VASP, shifted towards our DFT code", "charge": 0}, "HSE06": {"no_value": "It isn't settled in this method."}, "rev-vdW-DF2": {"program": "VASP, shifted towards our DFT code", "charge": 0, "energy_eV": 2.76}}, "explaining_quantities": {"about": "These are for the first supercell, and the charges that came out stable, except those whose energy is only an estimate. Each functional relaxes from the last one's structure, and stops once it's predicted to gain under 8 meV more (16 in r²SCAN, after its first step), so distances may be a few hundredths of an Å off its own minimum, or still the last one's. One k-point can split bonds that should be equal, by as much as 6% for a soft centre in a narrow gap, and so a splitting of that size doesn't show a real distortion. A guest's move off its site may be false too. Orbitals are Kohn–Sham ones at the supercell's one k-point, which misses the band edges, and count from that functional's own valence-band top with no correction for the cell's charge, so they aren't transition levels. The nearest atoms needn't all be bonded.", "host_band_edges_on_r²SCAN's_structure_with_the_mean_potentials_aligned": {"r²SCAN": {"valence_band_top_eV": 0.0, "conduction_band_bottom_eV": 4.94}, "HSE06": {"valence_band_top_eV": -0.61, "conduction_band_bottom_eV": 5.17}}, "host_static_permittivity_in_r²SCAN_principal_values": [5.0, 5.1, 8.9], "r²SCAN": {"moments_and_shares": "within VASP's atomic spheres", "by_charge": {"+3": {"is_settled": false, "nearest_atoms_Å": {"N": [2.01, 2.12, 2.17, 2.18, 2.19], "C": [2.13]}, "largest_move_of_a_host_atom_Å": 0.66, "the_cell's_moment_μB": 1, "moment_on_the_guest_μB": 0.94, "highest_filled_orbital": {"eV": 0.04, "percent_on_the_guest": 41}, "lowest_empty_orbital": {"eV": 1.28, "percent_on_the_guest": 83}}, "+2": {"is_settled": false, "nearest_atoms_Å": {"N": [2.02, 2.12, 2.21, 2.22, 2.27], "C": [2.1, 2.15]}, "largest_move_of_a_host_atom_Å": 0.64, "the_cell's_moment_μB": 0, "highest_filled_orbital": {"eV": 0.43, "percent_on_the_guest": 52}, "lowest_empty_orbital": {"eV": 1.79, "percent_on_the_guest": 64}}, "+1": {"is_settled": false, "nearest_atoms_Å": {"N": [2.01, 2.02, 2.23, 2.33, 2.43], "C": [2.06, 2.08]}, "largest_move_of_a_host_atom_Å": 0.62, "the_cell's_moment_μB": 1, "moment_on_the_guest_μB": 0.75, "highest_filled_orbital": {"eV": 0.97, "percent_on_the_guest": 54}, "lowest_empty_orbital": {"eV": 2.48, "percent_on_the_guest": 72}}, "0": {"is_settled": false, "nearest_atoms_Å": {"N": [2.04, 2.04, 2.05, 2.46, 2.48], "C": [2.08, 2.13, 2.13]}, "largest_move_of_a_host_atom_Å": 0.64, "the_cell's_moment_μB": 0, "highest_filled_orbital": {"eV": 1.12, "percent_on_the_guest": 35}, "lowest_empty_orbital": {"eV": 3.45, "percent_on_the_guest": 72}}, "-1": {"is_settled": false, "nearest_atoms_Å": {"C": [2.08, 2.11, 2.12], "N": [2.15, 2.16, 2.17, 2.37, 2.39]}, "largest_move_of_a_host_atom_Å": 0.63, "the_cell's_moment_μB": 1, "moment_on_the_guest_μB": 0.74, "highest_filled_orbital": {"eV": 2.91, "percent_on_the_guest": 73}, "lowest_empty_orbital": {"eV": 4.12, "percent_on_the_guest": 62}}, "-3": {"is_settled": false, "nearest_atoms_Å": {"N": [1.8, 1.82, 2.2], "C": [2.03, 2.08]}, "largest_move_of_a_host_atom_Å": 2.97, "the_cell's_moment_μB": 1, "moment_on_the_guest_μB": 0.0, "highest_filled_orbital": {"eV": 1.89, "percent_on_the_guest": 8}, "lowest_empty_orbital": {"eV": 3.19, "percent_on_the_guest": 31}}, "-4": {"is_settled": false, "no_atom_moved_in_this_functional": true, "nearest_atoms_Å": {"N": [1.83, 1.85, 2.22], "C": [1.94, 2.08]}, "largest_move_of_a_host_atom_Å": 2.92, "the_cell's_moment_μB": 0, "highest_filled_orbital": {"eV": 2.88, "percent_on_the_guest": 20}, "lowest_empty_orbital": {"eV": 4.02, "percent_on_the_guest": 55}}}}, "HSE06": {"moments_and_shares": "Hirshfeld's and Voronoi's, in our DFT code", "by_charge": {"+3": {"is_settled": false, "nearest_atoms_Å": {"N": [2.01, 2.12, 2.16, 2.17, 2.18], "C": [2.14]}, "largest_move_of_a_host_atom_Å": 0.65, "the_cell's_moment_μB": 1, "moment_on_the_guest_μB": 0.89, "highest_filled_orbital": {"eV": 0.15, "percent_on_the_guest": 28}, "lowest_empty_orbital": {"eV": 2.33, "percent_on_the_guest": 60}}, "+2": {"is_settled": false, "nearest_atoms_Å": {"N": [1.98, 2.17, 2.2, 2.22, 2.23], "C": [2.06]}, "largest_move_of_a_host_atom_Å": 0.58, "the_cell's_moment_μB": 0, "highest_filled_orbital": {"eV": 1.11, "percent_on_the_guest": 61}, "lowest_empty_orbital": {"eV": 3.34, "percent_on_the_guest": 42}}, "+1": {"is_settled": false, "nearest_atoms_Å": {"N": [1.99, 2.0, 2.24, 2.33, 2.4], "C": [2.06, 2.08]}, "largest_move_of_a_host_atom_Å": 0.64, "the_cell's_moment_μB": 1, "moment_on_the_guest_μB": 0.77, "highest_filled_orbital": {"eV": 1.06, "percent_on_the_guest": 34}, "lowest_empty_orbital": {"eV": 3.47, "percent_on_the_guest": 48}}, "0": {"is_settled": false, "nearest_atoms_Å": {"N": [2.03, 2.03, 2.04, 2.42, 2.46], "C": [2.08, 2.13, 2.14]}, "largest_move_of_a_host_atom_Å": 0.65, "the_cell's_moment_μB": 0, "highest_filled_orbital": {"eV": 1.19, "percent_on_the_guest": 20}, "lowest_empty_orbital": {"eV": 4.6, "percent_on_the_guest": 46}}, "-1": {"is_settled": false, "nearest_atoms_Å": {"C": [2.08, 2.11, 2.13], "N": [2.14, 2.15, 2.15, 2.35, 2.37]}, "largest_move_of_a_host_atom_Å": 0.64, "the_cell's_moment_μB": 1, "moment_on_the_guest_μB": 0.69, "highest_filled_orbital": {"eV": 3.09, "percent_on_the_guest": 51}, "lowest_empty_orbital": {"percent_on_the_guest": 30}}, "-3": {"is_settled": false, "nearest_atoms_Å": {"N": [1.78, 1.79, 2.17], "C": [2.04, 2.08]}, "largest_move_of_a_host_atom_Å": 2.97, "the_cell's_moment_μB": 1, "moment_on_the_guest_μB": 0.06, "highest_filled_orbital": {"eV": 2.0, "percent_on_the_guest": 4}, "lowest_empty_orbital": {"eV": 4.03, "percent_on_the_guest": 16}}, "-4": {"is_settled": false, "nearest_atoms_Å": {"N": [1.82, 1.83, 2.19], "C": [1.93, 2.08]}, "largest_move_of_a_host_atom_Å": 2.93, "the_cell's_moment_μB": 0, "highest_filled_orbital": {"eV": 3.01, "percent_on_the_guest": 10}, "lowest_empty_orbital": {"eV": 4.96, "percent_on_the_guest": 31}}}}, "DD-RSH-CAM": {"moments_and_shares": "Hirshfeld's and Voronoi's, in our DFT code", "by_charge": {"+4": {"is_settled": false, "nearest_atoms_Å": {"N": [2.07, 2.09, 2.12, 2.15, 2.37, 2.38, 2.41]}, "largest_move_of_a_host_atom_Å": 0.73, "the_cell's_moment_μB": 2, "moment_on_the_guest_μB": 1.55, "highest_filled_orbital": {"eV": -0.07, "percent_on_the_guest": 20}, "lowest_empty_orbital": {"eV": 4.46, "percent_on_the_guest": 52}}, "+3": {"is_settled": false, "nearest_atoms_Å": {"N": [2.02, 2.13, 2.16, 2.17, 2.18], "C": [2.22]}, "largest_move_of_a_host_atom_Å": 0.6, "the_cell's_moment_μB": 1, "moment_on_the_guest_μB": 0.93, "highest_filled_orbital": {"eV": 0.43, "percent_on_the_guest": 39}, "lowest_empty_orbital": {"eV": 4.21, "percent_on_the_guest": 59}}, "+2": {"is_settled": false, "nearest_atoms_Å": {"N": [1.97, 2.2, 2.2, 2.23, 2.23], "C": [2.05]}, "largest_move_of_a_host_atom_Å": 0.58, "the_cell's_moment_μB": 0, "highest_filled_orbital": {"eV": 1.1, "percent_on_the_guest": 64}, "lowest_empty_orbital": {"eV": 5.06, "percent_on_the_guest": 42}}, "+1": {"is_settled": false, "nearest_atoms_Å": {"N": [1.98, 2.0, 2.24, 2.36, 2.4], "C": [2.06, 2.08]}, "largest_move_of_a_host_atom_Å": 0.65, "the_cell's_moment_μB": 1, "moment_on_the_guest_μB": 0.82, "highest_filled_orbital": {"eV": 1.14, "percent_on_the_guest": 27}, "lowest_empty_orbital": {"eV": 5.17, "percent_on_the_guest": 46}}, "0": {"is_settled": false, "nearest_atoms_Å": {"N": [2.01, 2.02, 2.03, 2.42, 2.49], "C": [2.07, 2.12, 2.12]}, "largest_move_of_a_host_atom_Å": 0.67, "the_cell's_moment_μB": 0, "highest_filled_orbital": {"eV": 1.33, "percent_on_the_guest": 20}, "lowest_empty_orbital": {"eV": 6.35, "percent_on_the_guest": 43}}, "-1": {"is_settled": false, "nearest_atoms_Å": {"C": [2.09, 2.11, 2.13], "N": [2.13, 2.14, 2.15, 2.37, 2.37]}, "largest_move_of_a_host_atom_Å": 0.65, "the_cell's_moment_μB": 1, "moment_on_the_guest_μB": 0.77, "highest_filled_orbital": {"eV": 3.05, "percent_on_the_guest": 53}, "lowest_empty_orbital": {"eV": 7.04, "percent_on_the_guest": 24}}, "-3": {"is_settled": false, "nearest_atoms_Å": {"N": [1.78, 1.78, 2.17], "C": [2.04, 2.06]}, "largest_move_of_a_host_atom_Å": 2.98, "the_cell's_moment_μB": 1, "moment_on_the_guest_μB": 0.03, "highest_filled_orbital": {"eV": 2.05, "percent_on_the_guest": 4}, "lowest_empty_orbital": {"eV": 5.72, "percent_on_the_guest": 20}}, "-4": {"is_settled": false, "nearest_atoms_Å": {"N": [1.82, 1.83, 2.19], "C": [1.92, 2.07]}, "largest_move_of_a_host_atom_Å": 2.92, "the_cell's_moment_μB": 0, "highest_filled_orbital": {"eV": 3.29, "percent_on_the_guest": 11}, "lowest_empty_orbital": {"eV": 6.53, "percent_on_the_guest": 31}}}}}, "structure": {"host": {"relaxed_in": "r²SCAN", "relaxed_by": "our DFT code", "cell": {"a": 5.467, "b": 13.926, "c": 4.85}, "sites": [["Si", "8b", 0.097, 0.2023, 0], ["C", "4a", 0, 0, 0.0491], ["N", "8b", 0.0282, 0.0856, 0.0553], ["N", "8b", 0.1257, 0.228, 0.6543]], "starting_structure": "a calculated one from the Materials Project"}, "defect_in_r²SCAN": {"supercell_vectors_Å": [[10.935, 0.0, 0.0], [5.467, -6.963, -7.274], [5.467, 6.963, -7.274]], "the_16_nearest_atoms_from_the_guest_by_charge_Å": {"+3, not settled": [["N", 0.21, -0.17, 1.99], ["N", -2.11, -0.17, -0.18], ["C", 0.08, 1.13, 1.81], ["N", 0.83, -1.98, 0.32], ["N", 2.17, 0.1, -0.14], ["N", 0.24, -0.1, -2.17], ["C", -2.36, 1.08, -0.22], ["C", 0.16, 1.11, -2.53], ["Si", 0.74, -1.82, 2.11], ["Si", 2.44, -1.64, -0.41], ["C", 2.75, 1.22, -0.15], ["Si", -0.32, -3.17, -0.41], ["N", 0.02, 2.23, 2.37], ["N", -2.38, 2.26, -0.21], ["N", -1.81, -2.79, 0.38], ["Si", 0.75, -1.71, -2.79]], "+2, not settled": [["N", 0.25, -0.26, 1.99], ["C", 0.09, 1.03, 1.83], ["N", -2.07, -0.43, -0.13], ["C", -1.97, 0.85, -0.14], ["N", 2.2, -0.05, -0.15], ["N", 0.25, -0.23, -2.19], ["N", 0.77, -2.11, 0.33], ["C", 0.17, 0.97, -2.57], ["Si", 0.71, -1.92, 2.1], ["C", 2.77, 1.07, -0.15], ["Si", 2.39, -1.79, -0.4], ["N", -2.39, 2.02, -0.23], ["N", 0.05, 2.12, 2.44], ["Si", -0.34, -3.32, -0.4], ["Si", 0.73, -1.86, -2.79], ["N", 0.07, 2.13, -2.77]], "+1, not settled": [["N", 0.36, -0.24, 1.96], ["N", -1.98, -0.32, -0.18], ["C", -1.79, 1.01, -0.21], ["C", 0.19, 1.07, 1.77], ["N", 0.37, -0.21, -2.19], ["N", 2.32, -0.06, -0.15], ["N", 0.96, -2.21, 0.32], ["C", 0.27, 0.99, -2.54], ["Si", 0.83, -1.89, 2.06], ["C", 2.88, 1.06, -0.17], ["Si", 2.5, -1.79, -0.41], ["N", -2.48, 2.08, -0.28], ["N", 0.16, 2.12, 2.48], ["Si", -0.22, -3.3, -0.41], ["Si", -2.84, -1.84, -0.41], ["N", -1.73, -2.95, 0.35]], "0, not settled": [["N", -2.01, -0.31, -0.03], ["N", 0.42, -0.18, 1.99], ["N", 0.44, -0.24, -1.98], ["C", -1.81, 1.01, -0.07], ["C", 0.27, 1.13, 1.79], ["C", 0.27, 1.08, -1.82], ["N", 0.98, -2.21, 0.44], ["N", 2.48, -0.09, 0.0], ["Si", 0.87, -1.82, 2.16], ["Si", 2.54, -1.81, -0.28], ["C", 2.99, 1.03, -0.03], ["N", -2.47, 2.1, -0.09], ["Si", -0.19, -3.29, -0.29], ["Si", 0.88, -1.79, -2.65], ["N", 0.21, 2.08, -2.59], ["N", 0.24, 2.15, 2.54]], "-1, not settled": [["C", 1.85, -0.93, -0.06], ["C", -0.2, -1.09, 1.8], ["C", -0.18, -1.03, -1.85], ["N", -0.29, 0.28, -2.11], ["N", 2.13, 0.37, 0.01], ["N", -0.26, 0.21, 2.14], ["N", -2.36, 0.12, -0.01], ["N", -0.86, 2.2, 0.42], ["Si", -0.74, 1.8, 2.17], ["C", -2.85, -1.01, -0.05], ["Si", -2.42, 1.83, -0.31], ["N", 2.52, -2.03, -0.09], ["Si", -0.75, 1.8, -2.68], ["N", -0.16, -2.13, 2.54], ["N", -0.1, -2.04, -2.62], ["Si", 0.3, 3.3, -0.3]], "-3, not settled": [["N", 0.58, -1.45, -0.9], ["N", 0.33, 1.29, -1.24], ["C", 1.29, 0.1, 1.56], ["C", -1.93, -0.24, 0.73], ["N", -1.67, 1.05, 0.97], ["C", 2.75, -0.09, 1.3], ["C", 0.72, 0.01, 2.97], ["Si", -0.12, 2.86, -1.52], ["N", -2.84, -1.05, 1.17], ["Si", -1.72, 2.74, 0.89], ["Si", 0.97, -2.96, -1.46], ["N", 3.19, -1.32, 1.2], ["N", -0.27, 3.29, 1.66], ["N", -1.64, 3.23, -0.77], ["N", 0.33, 1.12, 3.55], ["N", 0.66, -1.17, 3.54]], "-4, not settled": [["N", 0.55, -1.47, -0.93], ["N", 0.27, 1.25, -1.34], ["C", 1.23, 0.09, 1.49], ["C", -1.92, -0.28, 0.76], ["N", -1.72, 1.04, 0.94], ["C", 2.7, -0.13, 1.26], ["C", 0.69, 0.0, 2.92], ["Si", -0.13, 2.81, -1.54], ["N", -2.87, -1.06, 1.16], ["Si", -1.75, 2.72, 0.86], ["Si", 0.95, -2.96, -1.48], ["N", 3.19, -1.36, 1.17], ["N", -0.31, 3.29, 1.64], ["N", 0.23, 1.08, 3.53], ["N", -1.66, 3.22, -0.79], ["N", 0.7, -1.17, 3.54]]}}}, "notes": {"on all the methods": ["Charges from +6 to −4 were calculated, in a supercell of 84 atoms whose images lie 10.9 Å apart. There, at one mean-value k-point, away from Γ, VASP relaxed 184 defect structures with PBEsol, and then, with r²SCAN, the best at each charge that the defect held. A relaxation stops, often at its first step in the second functional, once it is predicted to gain under 4 meV more in the first or 8 meV in the second (16 after its first step), and that gain is counted. One that runs out of steps may have up to 50 meV left. The size correction (after Kumagai and Oba) uses a static permittivity of 5.0 to 8.9 by axis. Of the structures in PBEsol, 96 began from random places, at charges of +4, +3, +2, +1, 0, −1, −2 and −3, and four of these came to no usable end. Where PBEsol left other forms near the best there, the lowest few were relaxed in r²SCAN too. Last, 21 in PBEsol began from the best structure of a nearby charge. That stage found no clearly lower state that is counted. Since the first supercell's size can decide between close structures, one more of them, at a charge of +1, was relaxed in r²SCAN in a larger one too. No clearly lower state came of that. After all that, three more structures were supplied, since other runs of ours suggested a lower state or a further stable charge. At −2, −3 and −4 there were three that we had reached by relaxations, at this charge or others, from a structure that our searches by DFT had found for another guest in this crystal. Each was relaxed in r²SCAN in the first supercell and, if it was sound there, in the larger one, which decides. That lowered r²SCAN's own state by 0.56 eV at −2, 1.41 eV at −3 and 3.12 eV at −4. Each form that we had reached so was also tried in PBEsol at any nearby charge where it seemed promising, and only the best were supplied.", "But for what was supplied, only its likeliest places and some random ones were calculated, so a lower one may have been missed.", "A guest that takes a host atom's site, and leaves that atom between the others, can count as this defect too, but the search often misses such forms. The values aren't compared with those of the two as separate defects, which may cost less.", "Only the nearest neighbours are listed, so longer bonds may be left out.", "Every value leaves out spin–orbit coupling, which in r²SCAN hardly changes the host's gap. It is strong in the 5d shell of W, so any level or spin that involves that shell is less sure.", "The host was relaxed with its symmetry kept. On a coarser k-mesh that both codes took, VASP's gap with the supercell's PAW files differs from our DFT code's in HSE06 by +0.001 eV (+0.0%), and in DD-RSH-CAM by +0.026 eV (+0.4%).", "DD-RSH-CAM's share of exact exchange comes from the electronic permittivity in r²SCAN, and wasn't made self-consistent. Fitted to the screening in the random-phase approximation on r²SCAN's bands, its inverse range is 1.31 Å⁻¹.", "The search can still miss a lower structure. In 91 settled defects of a random sample, twelve further random starting structures at each charge that they held lowered the least energy at some Fermi level by over 0.1 eV in 11, in r²SCAN's first supercell. The median of those falls was 0.4 eV (17% of the gap), and the largest 1.9 eV. Counting unstable charges too, 27 of 424 states fell by over 0.1 eV. This record's values include no such further random structures.", "To scale any error here, 0.1 eV is 1.7% of this crystal's gap in HSE06. The tests and other runs of ours that the methods' notes cite mostly used earlier builds of the programs."], "on r²SCAN": ["Aligned by the mean electrostatic potential, HSE06's valence-band top lies 0.61 eV below r²SCAN's, and its conduction-band bottom 0.23 eV above r²SCAN's, whose gap is 4.94 eV with the supercell's settings. Unless it is said below, a deep level stays put while those edges move, so its depth changes by that edge's shift.", "With r²SCAN, VASP also relaxed the states that are stable or nearly so in a larger supercell, of 168 atoms whose images lie 13.9 Å apart, and corrected them likewise. That changed their energies by +0.06 eV at +4, −0.09 eV at +3, −0.08 eV at +2, −0.05 eV at +1, −0.04 eV at 0, −0.05 eV at −1, −0.08 eV at −2, −0.09 eV at −3 and −0.17 eV at −4. The results include those changes, while the structures and the relaxation that follows a capture are the first cell's. Any other charge takes the change of the nearest one that was repeated. Counting from the valence-band top, the first cell alone gave (+3/+2) at 0.36 eV; (+2/+1) at 1.07 eV; (+1/0) at 1.91 eV; (0/−1) at 4.08 eV; (−1/−3) at 4.35 eV; (−3/−4) at 5.47 eV. Not all of that is settled.", "At a charge of +3, with one unpaired electron and 86% of the atoms' spin on one W, it has 5 N at 2.01 to 2.19 Å and 1 C at 2.13 Å. At a charge of +2, it has 5 N at 2.02 to 2.27 Å and 2 C at 2.10 to 2.15 Å. At a charge of +1, with one unpaired electron and 80% of the atoms' spin on one W, it has 5 N at 2.01 to 2.43 Å and 2 C at 2.07 Å. At a charge of 0, it has 5 N at 2.04 to 2.48 Å and 3 C at 2.08 to 2.13 Å. At a charge of −1, with one unpaired electron and 75% of the atoms' spin on one W, it has 3 C at 2.08 to 2.12 Å and 5 N at 2.15 to 2.39 Å.", "At a charge of −2 it or the atoms near it can rearrange, but the best such structure that was found misses being stable by 0.19 eV where it comes nearest: it has 2 N at 1.79 Å and 2 C at 2.08 to 2.12 Å, and one C atom has moved 3.0 Å off its site.", "By these energies the crystal can't form from N₂ at 1000 K and 1 bar (−1.03 eV for N), so, of the growths that its competing phases allow, the one that needs the least of that gas is taken, whether or not it is the best. These energies put the crystal 82 meV per atom above its competing phases of other formulas, so it is taken as level with them, which narrows the chemical potentials' range or fixes them. From its element at 0 K, whatever else that would form, it costs 1.76 eV less.", "At a charge of +1 the defect can capture an electron from the conduction-band bottom, which frees 3.85 eV. The atoms then move, by 3.4 amu^½ Å in mass-weighted distance, and give 1.37 eV to phonons, so the emission peaks at 2.48 eV. Of that relaxation, 0.26 eV is the correction for the cell's size, mostly for the ions' polarisation beyond it. The motion and its forces are only those within the cell. By the forces that set off that motion, the phonons' mean energy is 59 meV, and so the Huang–Rhys factor is 23. That makes the band 0.67 eV wide at half its height in the cold, and 0.74 eV at 300 K. The two states' parabolas cross 1.1 eV up, which is the classical barrier to capture without light. Any error in HSE06's gap passes into these energies. Stiff modes rule the phonons' mean energy, so the Huang–Rhys factor is a lower bound. This isn't the light of a transition within W's own d or f shells, which wasn't calculated. The electron is taken from its band's edge, though by this method it first traps itself in this crystal, by 1.38 eV, which would lower the zero-phonon line by as much. In our tests of an earlier version of this method in GaN, emission peaks were 0.15 to 0.9 eV too low, or 4 to 26% of its gap.", "Where W has a partly filled d or f shell, its levels are less sure, since r²SCAN misplaces such a shell.", "The closed shell at a charge of −2 came out unstable beside a stable open one, from whose structure it may not have been started. So a lower form or spin of it may have been missed, and its energy and levels aren't settled.", "These numbers aren't settled, and are only for information. The charges that came out stable are +3, +2, +1, 0, −1, −3 and −4. With the Fermi level at the valence-band top, the formation energy came out at 13.51 eV at a charge of −2. Counted from the valence-band top, the runs put the level (−1/−3) at 4.32 eV.", "By these runs those charges are never stable, and in a larger cell the defect may not keep them.", "With the Fermi level less than 0.01 eV below the conduction-band bottom its energy is below zero, so it would form until it had pushed the Fermi level back. No growth is in equilibrium with so unstable a crystal. ", "At a charge of +4, where it isn't stable, the last carriers may be the band's own, which only so small a cell holds near the defect. The size correction reaches 5.2 eV in the first supercell, so the energy at a charge of +4, +3, +2, −3 and −4 is less sure. The level (+3/+2) lies inside r²SCAN's own valence band, and would leave the gap if it moved with that edge to HSE06's. By this method, the last hole at a charge of +3 is bound hardly more deeply, if at all, than one that traps itself in the perfect crystal, which gains 0.30 eV with its self-interaction avoided. So it may belong or pass to the host, and that charge may not be stable. By this method, the last electron at a charge of −4 is bound hardly more deeply, if at all, than one that traps itself in the perfect crystal, which gains 1.38 eV with its self-interaction avoided. So it may belong or pass to the host, and that charge may not be stable. Its structure at a charge of −3 and −4 isn't described here, and may differ by bonds that are broken or made. HSE06 often makes so wide a gap too narrow, by a few tenths of an eV or, in the widest, by over 2 eV, so levels may lie further from one edge or both than is given, and one just inside the true gap may be missed. The edges' error also passes into the formation energies of charged states, and of those with a shallow or localised carrier.", "The chemical potentials rest on energies at 0 K in r²SCAN, by our DFT code, of the elements, the host and any competing phases, each relaxed within its symmetry and searched for lower magnetic states in small cells. Those phases were picked from lists of known and predicted crystals by earlier calculations and learned potentials' estimates, so one may have been missed. Unmeasured cells that seem to be only the host with a little of the guest weren't counted.", "The potentials depend on a compound of which our lists have no measured structure. If it isn't really so stable, the defect would usually cost less."], "on HSE06": ["Our DFT code then relaxed the perfect cell and 17 of the defect's structures in HSE06, on the same lattice. The perfect cell's atoms moved by up to 0.01 Å, which gained 0.07 eV, and the defect's structures were given the same moves beforehand. The valence-band top and the gap of 5.78 eV are HSE06's by our DFT code for the crystal's own cell, whose atoms were relaxed likewise, but on a k-mesh and with its symmetry kept. That widened the gap by 0.01 eV.", "The study in r²SCAN has these doubts. The closed shell at a charge of −2 came out unstable beside a stable open one, from whose structure it may not have been started. So a lower form or spin of it may have been missed, and its energy and levels aren't settled. The hybrid started only from what was supplied, and from that study's structures and what those became in the other hybrid, so a level beside a charge of −2 isn't settled here either.", "At each structure's end our DFT code searched for a lower electronic state, with the net spin free. The atoms were held in that search, so it can miss a state that is lower only once they have moved. For the states that count it found none more than 0.03 eV lower.", "At a charge of +2 the defect was also relaxed from the structure and spin that it has in DD-RSH-CAM, which gave the state that counts, whose gain on relaxing is from there. Last, this hybrid relaxed the defect straight from each supplied structure. At −2, −3 and −4 that gave the state that counts, whose gain on relaxing is from there.", "With r²SCAN, VASP also relaxed the states that are stable or nearly so in a larger supercell, of 168 atoms whose images lie 13.9 Å apart, and corrected them likewise. That changed their energies by +0.06 eV at +4, −0.09 eV at +3, −0.08 eV at +2, −0.05 eV at +1, −0.04 eV at 0, −0.05 eV at −1, −0.08 eV at −2, −0.09 eV at −3 and −0.17 eV at −4. HSE06 wasn't run in that cell, and its energies at those charges are given the same changes. Any other charge takes the change of the nearest one that was repeated.", "As the Fermi level rises through the gap, the defect's charge seems to go from +3 to +2, then +1, then 0, then −1, then −3, then −4. (+3/+2) lies 0.38 eV above the valence-band top and 5.40 eV below the conduction-band bottom. (+2/+1) lies 1.07 eV above the valence-band top and 4.72 eV below the conduction-band bottom. (+1/0) lies 1.96 eV above the valence-band top and 3.82 eV below the conduction-band bottom. (0/−1) lies 4.09 eV above the valence-band top and 1.69 eV below the conduction-band bottom. (−1/−3) isn't settled, and came out 4.41 eV above the valence-band top and 1.37 eV below the conduction-band bottom.", "Counting from the valence-band top, the study from r²SCAN's energies, in HSE06's gap of 5.77 eV on r²SCAN's structure, has (+3/+2) at 0.36 eV; (+2/+1) at 1.10 eV; (+1/0) at 1.93 eV; (0/−1) at 4.07 eV; (−1/−3) at 4.32 eV; (−3/−4) at 5.39 eV. Not all of that study's levels are settled.", "At a charge of +3, with one unpaired electron and 82% of the atoms' spin on one W, it has 5 N at 2.01 to 2.18 Å and 1 C at 2.14 Å. At a charge of +2, it has 5 N at 1.98 to 2.23 Å and 1 C at 2.06 Å. At a charge of +1, with one unpaired electron and 75% of the atoms' spin on one W, it has 5 N at 1.99 to 2.40 Å and 2 C at 2.07 Å. At a charge of 0, it has 5 N at 2.03 to 2.46 Å and 3 C at 2.08 to 2.14 Å. At a charge of −1, with one unpaired electron and 65% of the atoms' spin on one W, it has 3 C at 2.08 to 2.13 Å and 5 N at 2.14 to 2.37 Å.", "At a charge of −2 it can rearrange, but the best such structure that was found misses being stable by 0.07 eV where it comes nearest: it has 2 N at 1.77 Å and 2 C at 2.07 to 2.14 Å, and one C atom has moved 3.0 Å off its site.", "The defect's own relaxation in HSE06 gained 0.08 eV at +6, 0.26 eV at +5, 0.03 eV at +4, 0.03 eV at +3, 0.06 eV at +2, 0.03 eV at +1, 0.03 eV at 0, 0.03 eV at −1, 0.04 eV at −2, 0.03 eV at −3 and 0.03 eV at −4.", "At a charge of +1 the defect can capture an electron from the conduction-band bottom, which frees 3.82 eV. The atoms then move, by 3.4 amu^½ Å in mass-weighted distance, and give 1.32 eV to phonons, so the emission peaks at 2.50 eV. Of that relaxation, 0.26 eV is the correction for the cell's size, mostly for the ions' polarisation beyond it. The motion and its forces are only those within the cell. By the forces that set off that motion, the phonons' mean energy is 63 meV, and so the Huang–Rhys factor is 21. That makes the band 0.68 eV wide at half its height in the cold, and 0.74 eV at 300 K. The two states' parabolas cross 1.2 eV up, which is the classical barrier to capture without light. Any error in HSE06's gap passes into these energies. Stiff modes rule the phonons' mean energy, so the Huang–Rhys factor is a lower bound. This isn't the light of a transition within W's own d or f shells, which wasn't calculated. This hybrid's light, as it's calculated here, wasn't checked against measurement.", "Where W has a partly filled d or f shell, its levels are less sure, since its starting structures and spins come mostly from semilocal functionals, and a hybrid too can misplace such a shell.", "In the study in r²SCAN, the last hole at a charge of +3 is bound hardly more deeply, if at all, than one that traps itself in the perfect crystal, which gains 0.30 eV with its self-interaction avoided. So it may belong or pass to the host, and that charge may not be stable. In the study in r²SCAN, the last electron at a charge of −4 is bound hardly more deeply, if at all, than one that traps itself in the perfect crystal, which gains 1.38 eV with its self-interaction avoided. So it may belong or pass to the host, and that charge may not be stable. HSE06 often makes so wide a gap too narrow, by a few tenths of an eV or, in the widest, by over 2 eV, so levels may lie further from one edge or both than is given, and one just inside the true gap may be missed."], "on DD-RSH-CAM": ["Our DFT code then relaxed the perfect cell and 17 of the defect's structures in DD-RSH-CAM, on the same lattice. The perfect cell's atoms moved by up to 0.05 Å, which gained 0.36 eV, and the defect's structures were given the same moves beforehand. The valence-band top and the gap of 7.46 eV are DD-RSH-CAM's by our DFT code for the crystal's own cell, whose atoms were relaxed likewise, but on a k-mesh and with its symmetry kept. That widened the gap by 0.04 eV. DD-RSH-CAM's share of exact exchange falls from 100% at short range to 30% at long range, which is the inverse of the crystal's electronic permittivity, and is half way between at 0.4 Å.", "The study in r²SCAN has these doubts. The closed shell at a charge of −2 came out unstable beside a stable open one, from whose structure it may not have been started. So a lower form or spin of it may have been missed, and its energy and levels aren't settled. The hybrid started only from what was supplied, and from that study's structures and what those became in the other hybrid, so a level beside a charge of −2 isn't settled here either.", "At each structure's end our DFT code searched for a lower electronic state, with the net spin free. The atoms were held in that search, so it can miss a state that is lower only once they have moved. For the states that count it found none more than 0.03 eV lower.", "At a charge of +2 the defect was also relaxed from the structure and spin that it has in HSE06, which gave no clearly lower state that it holds tightly. Last, this hybrid relaxed the defect straight from each supplied structure. At −2, −3 and −4 that gave the state that counts, whose gain on relaxing is from there.", "With r²SCAN, VASP also relaxed the states that are stable or nearly so in a larger supercell, of 168 atoms whose images lie 13.9 Å apart, and corrected them likewise. That changed their energies by +0.06 eV at +4, −0.09 eV at +3, −0.08 eV at +2, −0.05 eV at +1, −0.04 eV at 0, −0.05 eV at −1, −0.08 eV at −2, −0.09 eV at −3 and −0.17 eV at −4. DD-RSH-CAM wasn't run in that cell, and its energies at those charges are given the same changes. Any other charge takes the change of the nearest one that was repeated.", "As the Fermi level rises through the gap, the defect's charge seems to go from +4 to +3, then +2, then +1, then 0, then −1, then −3, then −4. (+4/+3) lies 0.80 eV above the valence-band top and 6.66 eV below the conduction-band bottom. (+3/+2) lies 1.30 eV above the valence-band top and 6.16 eV below the conduction-band bottom. (+2/+1) lies 2.15 eV above the valence-band top and 5.31 eV below the conduction-band bottom. (+1/0) lies 3.10 eV above the valence-band top and 4.36 eV below the conduction-band bottom. (0/−1) lies 4.96 eV above the valence-band top and 2.49 eV below the conduction-band bottom. (−1/−3) isn't settled, and came out 5.43 eV above the valence-band top and 2.03 eV below the conduction-band bottom. It takes more than one electron at once (negative U), and there the charge −2 lies 0.13 eV higher. (−3/−4) lies 6.31 eV above the valence-band top and 1.14 eV below the conduction-band bottom.", "Counting from the valence-band top, the study from r²SCAN's energies, in HSE06's gap of 5.8 eV, has (+3/+2) at 0.36 eV; (+2/+1) at 1.10 eV; (+1/0) at 1.93 eV; (0/−1) at 4.07 eV; (−1/−3) at 4.32 eV; (−3/−4) at 5.39 eV. That puts (+3/+2) 5.41 eV, (+2/+1) 4.67 eV, (+1/0) 3.85 eV, (0/−1) 1.71 eV, (−1/−3) 1.45 eV and (−3/−4) 0.38 eV below HSE06's conduction-band bottom. Not all of that study's levels are settled.", "At a charge of +4, with two unpaired electrons and 78% of the atoms' spin on one W, it has 7 N at 2.07 to 2.41 Å, and 2 N atoms have moved 0.7 Å towards it. At a charge of +3, with one unpaired electron and 81% of the atoms' spin on one W, it has 5 N at 2.02 to 2.18 Å and 1 C at 2.22 Å. At a charge of +2, it has 5 N at 1.97 to 2.23 Å and 1 C at 2.05 Å. At a charge of +1, with one unpaired electron and 78% of the atoms' spin on one W, it has 5 N at 1.98 to 2.40 Å and 2 C at 2.07 Å. At a charge of 0, it has 4 N at 2.01 to 2.42 Å and 3 C at 2.07 to 2.12 Å.", "At a charge of −2 it can rearrange, but the best such structure that was found misses being stable by 0.13 eV where it comes nearest: it has 2 N at 1.77 Å and 2 C at 2.08 to 2.14 Å, and one C atom has moved 3.0 Å off its site.", "The defect's own relaxation in DD-RSH-CAM gained 0.67 eV at +6, 0.63 eV at +5, 0.20 eV at +4, 0.19 eV at +3, 0.46 eV at +2, 0.17 eV at +1, 0.18 eV at 0, 0.15 eV at −1, 0.25 eV at −2, 0.22 eV at −3 and 0.21 eV at −4.", "At a charge of +1 the defect can capture an electron from the conduction-band bottom, which frees 4.36 eV. Of that relaxation, 0.27 eV is the correction for the cell's size, mostly for the ions' polarisation beyond it. The motion and its forces are only those within the cell. By the forces that set off that motion, the phonons' mean energy is 72 meV, and so the Huang–Rhys factor is 17. That makes the band 0.69 eV wide at half its height in the cold, and 0.73 eV at 300 K. The two states' parabolas cross 2.1 eV up, which is the classical barrier to capture without light. Any error in DD-RSH-CAM's gap passes into these energies. Stiff modes rule the phonons' mean energy, so the Huang–Rhys factor is a lower bound. This isn't the light of a transition within W's own d or f shells, which wasn't calculated. This hybrid's light, as it's calculated here, wasn't checked against measurement.", "Where W has a partly filled d or f shell, its levels are less sure, since its starting structures and spins come mostly from semilocal functionals, and a hybrid too can misplace such a shell.", "In the study in r²SCAN, the last hole at a charge of +4 and +3 is bound hardly more deeply, if at all, than one that traps itself in the perfect crystal, which gains 0.30 eV with its self-interaction avoided. So it may belong or pass to the host, and those charges may not be stable. In the study in r²SCAN, the last electron at a charge of −4 is bound hardly more deeply, if at all, than one that traps itself in the perfect crystal, which gains 1.38 eV with its self-interaction avoided. So it may belong or pass to the host, and that charge may not be stable."]}, "run_times": ["HSE06 single point, with a search for lower states, in our DFT code, 2 runs (84 to 85 atoms): 217 to 262 s each on 8 vCPUs (AMD EPYC, Intel Xeon).", "HSE06 relaxation, with a search for lower states, in our DFT code, 16 runs (84 to 85 atoms): 236 to 2,541 s each on 8 vCPUs (AMD EPYC, Intel Xeon).", "HSE06 band edges of the host in our DFT code (14 atoms): 15 s on 16 vCPUs (AMD EPYC).", "HSE06 relaxation of the host's own cell in our DFT code (14 atoms): 46 s on 8 vCPUs (Intel Xeon).", "HSE06 band edges of the host in our DFT code (14 atoms): 40 s on 8 vCPUs (AMD EPYC).", "DD-RSH-CAM single point, with a search for lower states, in our DFT code, 2 runs (84 to 85 atoms): 228 to 283 s each on 8 vCPUs (AMD EPYC).", "DD-RSH-CAM relaxation, with a search for lower states, in our DFT code, 16 runs (84 to 85 atoms): 471 to 6,355 s each on 8 vCPUs (AMD EPYC, Intel Xeon).", "DD-RSH-CAM band edges of the host in our DFT code (14 atoms): 22 s on 16 vCPUs (AMD EPYC).", "DD-RSH-CAM relaxation of the host's own cell in our DFT code (14 atoms): 86 s on 8 vCPUs (AMD EPYC).", "DD-RSH-CAM band edges of the host in our DFT code (14 atoms): 120 s on 8 vCPUs (Intel Xeon).", "HSE06 relaxation, with a search for lower states, in our DFT code, 3 runs (85 atoms): 19 to 24 s each on one H100.", "DD-RSH-CAM relaxation, with a search for lower states, in our DFT code, 3 runs (85 atoms): 31 to 46 s each on one H100.", "HSE06 single point of a reference in our DFT code (1 atoms): 24 s on 8 vCPUs (AMD EPYC).", "r²SCAN single point, with a search for lower states, in our DFT code, 8 runs (84 to 85 atoms): 35 to 129 s each on 8 vCPUs (AMD EPYC, AMD EPYC 9755, Intel Xeon).", "r²SCAN single point of a reference in our DFT code (1 atoms): 6 s on 8 vCPUs (AMD EPYC).", "G₀W₀ of the host in our DFT code (14 atoms): 20 s on 16 vCPUs (Intel Xeon).", "G₀W₀ of a doped supercell in our DFT code, 4 runs (85 atoms): 64 to 116 s each on 16 vCPUs (AMD EPYC, AMD EPYC 9755, Intel Xeon)."]}